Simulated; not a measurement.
{"formula": "Ba5Bi3O11", "space_group": "Amm2", "property": "orbital make-up of the electronic states", "method": {"name": "r²SCAN, with Löwdin's projections of the states", "program": "our DFT code", "known_error": "In our tests on 61 crystals, our DFT code and VASP agreed within 0.05 eV on a centre and 1 point on a share nine times in ten, but another choice of orbitals often changes a share by 10 to 60% of itself, and typically moves a centre by 0.1 eV, or by 0.3 for an early metal's d and 0.7 for a metal's p."}, "notes": ["Our DFT code projects the states on free atoms' orbitals, made orthogonal by Löwdin's method, and our own script averages over energy, so counts and shares are approximate.", "A shell's centre is the mean energy of the middle 80% of its filled states, over all its element's atoms, and its marks are the means around their 10% and 90% points. Its count includes its share of the bonds, so a formally empty shell has one too.", "What a shell has below the lowest energy that is counted, as in the 2s bands of N, O and F, is left out, so its count can be short.", "Energies are from the Fermi level, and states are counted down to −12 eV, or −17 for Ba 5p and Bi 6s. A shell may have gaps between its marks, so its centre is a mean and needn't be a level. Weight in a distant band can pull a mark far out, and the centre too.", "Densities of states are of both spins, and are converged to about 5%, except beside narrow peaks and in dips. Those at the Fermi level are averaged over about 0.1 eV, so beside a steep edge they take in its tail.", "The rest of the states lies in shells that aren't named, such as most elements' outer s, or in no orbital, as between the atoms. Most metals' empty p shells aren't projected on, so their neighbours' counts and shares take in part of that weight.", "The empty d shell of Ba is projected on for the shares, and not for the counts.", "The d shell of Ba is wide enough to take in part of the neighbours' states, so its weight at the Fermi level can be too high.", "These states are calculated without spin–orbit coupling, which would split Ba 5p and Bi 6p.", "The remaining notes are on the crystal's structure and ground state.", "Without a U, r²SCAN can turn an insulating oxide or halide with moments into a metal.", "r²SCAN can give a metal moments that are too large, or that the real one lacks, and can choose the wrong order."], "caution": "The crystal's structure or ground state is in some doubt; see the notes after the results.", "structure": {"cell": {"a": 9.127, "b": 8.747, "c": 8.791}, "sites": [["Ba", "2a", 0, 0, 0], ["Ba", "8f", 0.2741, 0.2527, 0.2702], ["Bi", "2a", 0, 0, 0.4893], ["Bi", "2b", 0.5, 0, 0.0188], ["Bi", "2b", 0.5, 0, 0.5112], ["O", "2a", 0, 0, 0.7257], ["O", "2b", 0.5, 0, 0.2585], ["O", "2b", 0.5, 0, 0.7769], ["O", "4c", 0.25, 0, 0.4856], ["O", "4c", 0.2698, 0, 0.0279], ["O", "4d", 0, 0.2136, 0.3656], ["O", "4e", 0.5, 0.2415, 0.0106]], "relaxed_in": "r²SCAN", "starting_structure": "a calculated one from the Alexandria database"}, "values": {"filled_shells": {"Ba 5p": {"electrons_per_atom": 5.9, "centre_eV": -13.09, "lower_mark_eV": -13.4, "upper_mark_eV": -12.3}, "Bi 6s": {"electrons_per_atom": 1.4, "centre_eV": -9.39, "lower_mark_eV": -11.9, "upper_mark_eV": -1.6}, "Bi 6p": {"electrons_per_atom": 1.2, "centre_eV": -5.13, "lower_mark_eV": -6.9, "upper_mark_eV": -3.4}, "O 2p": {"electrons_per_atom": 5.1, "centre_eV": -3.42, "lower_mark_eV": -5.5, "upper_mark_eV": -2.3}}, "states_at_the_fermi_level_per_eV_per_atom": 0.027, "mean_states_per_eV_per_atom_in_ranges_from_the_fermi_level": {"−1.5 to 0 eV": 0.076, "−0.3 to 0 eV": 0.16, "0 to 0.3 eV": 0.033, "0 to 1.5 eV": 0.099}, "shares_at_the_fermi_level_percent": {"O 2p": 63, "Bi 6s": 22, "Bi 6p": 5, "Ba 5d": 4, "the rest": 6}, "states_at_the_fermi_level_per_eV_per_atom_of_its_element": {"Ba 5d": 0.004, "Bi 6s": 0.038, "Bi 6p": 0.009, "O 2p": 0.029}}, "ground_state": {"method": "r²SCAN", "program": "our DFT code", "energy_above_hull_meV_per_atom": 75, "magnetic_order": "antiferromagnetic"}, "notes_on_the_results": {"notes": ["Within 1.5 eV of the Fermi level the density of states, per eV and atom and averaged over about 0.1 eV, is highest (0.20) at −0.15 eV. It stays above half of that from −0.33 to −0.08 eV. Within 1.5 eV of the Fermi level it is lowest (0.002) at −0.55 eV.", "The remaining notes are on the crystal's structure and ground state.", "By the formula's charges, its Bi has a partly filled s shell, so in the real crystal those ions may split into two valences, and have no moments. In our tests the lowest forms of BaBiO₃, SrBiO₃ and BiO₂ had two Bi sites and no moments."]}, "run_times": {"this_property": ["Our DFT code, r²SCAN single point with density of states, 2 runs (38 atoms, 5×5×5 k-mesh, 9×9×9 k-mesh for the density of states, spin-polarised): 11 to 14 min each on 16 vCPUs (AMD EPYC).", "Of these, the runs added for the analysis of the shells (methods run: r²SCAN) used 3.9 vCPU-hours.", "Of these, the runs added for the analysis of the Fermi level (methods run: r²SCAN) used 3.0 vCPU-hours.", "A calculation may also rest on runs that weren't added for it."]}}